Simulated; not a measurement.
{"formula": "Fe5O8", "space_group": "C2/m", "property": "refractive index and optical absorption", "method": {"name": "r²SCAN+U by independent particles, moved to HSE06's gap, without excitons, local fields, phonons or spin–orbit coupling", "program": "dft", "known_error": "We have no test on magnets, and in our tests on 54 other crystals with direct gaps over 1.2 eV, it missed the refractive index measured below the gap by 3% on average."}, "notes": ["HSE06 can hold up moments and open a false gap in a compound that is really a metal, as many with one d electron or a mixed valence are.", "The onsets share the error of HSE06's gap. In our tests on 44 magnetic insulators of 3d metals, HSE06 missed the measured gap, mostly an edge of absorption, by 0.7 eV on average, and was usually too wide.", "Coordinates of k are in the reciprocal axes of the conventional cell.", "The remaining notes are on the crystal's structure and ground state.", "In our tests on oxides, the gap in r²SCAN with a U missed measured ones by 0.5 eV on average, and was about as often too wide as too narrow.", "r²SCAN+U can choose the wrong magnetic order, or give one to a crystal that really has none."], "caution": "Some of these results are doubtful; see the notes after them.", "values": {"refractive_index_at_long_wavelengths": 2.41, "electronic_permittivity": 5.8, "refractive_index_at_589_nm": 2.64, "refractive_index_at_589_nm_by_polarisation": {"along b": 2.45, "along a": 2.58, "perpendicular to the ab plane": 2.86}, "birefringence_at_long_wavelengths": 0.19, "birefringence_at_589_nm": 0.414, "abbe_number": null, "onset_of_direct_absorption_at_1_per_μm_eV": 1.79, "onset_above_band_gap_eV": 0.25, "onset_of_direct_absorption_at_10_per_μm_eV": 3.39, "direct_absorption_at_589_nm_per_μm": 2.0, "efficiency_of_an_ideal_solar_cell_0.5_μm_thick_by_direct_absorption_percent": 22.1}, "structure": {"cell": {"a": 9.654, "b": 5.815, "c": 5.033, "beta": 96.66}, "sites": [["Fe", "2a", 0, 0, 0], ["Fe", "4h", 0, 0.2582, 0.5], ["Fe", "4i", 0.2924, 0, 0.9339], ["O", "4i", 0.0996, 0, 0.3271], ["O", "4i", 0.3918, 0, 0.6438], ["O", "8j", 0.1285, 0.2293, 0.8576]], "relaxed_in": "r²SCAN+U (U = 2.5 eV on Fe)", "starting_structure": "a guess, made by putting other elements into another crystal's structure, and relaxing or resizing it with learned potentials"}, "ground_state": {"method": "r²SCAN+U", "program": "dft", "energy_above_hull_meV_per_atom": 83, "magnetic_order": "ferrimagnetic"}, "notes_on_the_results": {"notes": ["Every transition is moved up by 1.09 eV, which makes the least direct gap 1.68 eV, as in HSE06. The band gap in HSE06 is 1.54 eV, and without phonons nothing is absorbed between the two.", "The transition across r²SCAN+U's least direct gap, at a point near k = (0.18, 0, 0.46), is forbidden or nearly so: its Kane energy 2|p|²/m is under 0.01 eV. The first transition at that point whose mean Kane energy is 1 eV or more lies 2.15 eV higher.", "Some polarisation reaches 1 per μm at 1.75 eV, and at 2.09 eV all of them do, a spread of 0.34 eV. The first polarisation lies along b and the last nearly perpendicular to the bc plane, 90° apart.", "Up to 9 eV, the mean ε₂, smoothed, has peaks of 1.3 at 2.5 eV, 6.5 at 4.0 eV and 6.8 at 5.1 eV.", "Light of 589 nm lies above the direct gap, so the index there is the real part of a complex one, which we haven't tested and which can change fast with the wavelength. The mean index rises by 0.0078 from 656 to 486 nm, for an Abbe number of 209.7, which doesn't count, since the crystal absorbs at or near those wavelengths.", "Sunlight (AM1.5G) offers 27.6 mA/cm² above the band gap of 1.54 eV, of which a film 500 nm thick on a mirror, with no reflection at its front, absorbs 19.5 by direct transitions. With only the radiative loss of a perfect absorber with that gap, a film's efficiency would be 22.1%. That is as uncertain as the absorption near the edge.", "The shift exceeds the gap that it corrects, so the strength of the absorption near the edge is uncertain. Where that absorption is strong, the index is uncertain too, even at long wavelengths. In a magnet one shift for all transitions is crude, and those within an ion's own shell, which colour many such crystals, are missing.", "The remaining notes are on the crystal's structure and ground state.", "The crystal's relaxation moved far from the starting structure.", "Another structure of this formula, one from the Materials Project in space group P4_332, lies 8 meV per atom below the crystal."]}, "run_times": {"this_property": ["HSE06 single point with band energies (13 atoms, 50 k-points, bands at 4 k-points, spin-polarised): 33 s on 16 vCPUs (AMD EPYC).", "r²SCAN+U single point with independent-particle optics, 2 runs (13 atoms, 288 k-points, spin-polarised): 44 s (1 k-point for the optics, 42 empty bands) and 7.5 min (59 empty bands) on 16 vCPUs (AMD EPYC).", "Together these used 2.3 vCPU-hours."]}}